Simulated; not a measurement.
{"formula": "TlBr", "space_group": "Pm-3m", "property": "the optical frequencies, with the atoms that move in each", "method": {"name": "lattice dynamics at Γ, starting from the crystal as relaxed in revPBE", "program": "our DFT code", "run_in": "revPBE", "as_run": ["Our DFT code calculated the vibrations at Γ by perturbation theory in revPBE, for the relaxed crystal."], "by_quantity": ["highest phonon at Γ without LO–TO splitting: revPBE; negative for an imaginary frequency, so the structure is unstable in this method"], "in_general": "The harmonic frequencies at the zone centre of the primitive cell are calculated in the ground state's own method and magnetic order, for a metal or an insulator. They leave out the longitudinal shift, anharmonicity and the rest of the zone, so they can't show that a crystal is stable. Against 15 or more crystals' measurements, r²SCAN's and HSE06's highest frequency was typically 2 or 3% off, more if soft. Our DFT code gives the force constants, or VASP the forces on displaced atoms, from which our own scripts take them. The scripts impose the crystal's symmetry and the acoustic sum rule, and find the modes.", "caveats": ["An imaginary frequency means that in revPBE the crystal would distort along that vibration."]}, "notes": ["Our DFT code calculated the vibrations at Γ by perturbation theory in revPBE, for the relaxed crystal."], "caution": "Some of these results are doubtful; see the notes after them.", "values": {"lowest_optical_vibration_at_Γ_in_cm⁻¹": -25, "highest_vibration_at_Γ_without_the_longitudinal_shift_in_cm⁻¹": -25}, "structure": {"cell": {"a": 4.159}, "sites": [["Tl", "1a", 0, 0, 0], ["Br", "1b", 0.5, 0.5, 0.5]], "relaxed_in": "revPBE", "starting_structure": "a measured one from the Crystallography Open Database"}, "notes_on_the_results": {"notes": ["Optical vibrations at Γ in cm⁻¹: 25i (×3). Its kinetic energy is 72% Br and 28% Tl. In a polar crystal these are the transverse frequencies.", "An imaginary frequency means that in revPBE the crystal would distort along that vibration. Moving the atoms along the vibration at 25i cm⁻¹ would lower the space group to P4mm, R3m or Amm2, or further, depending on how its components are combined.", "With an imaginary vibration, no element's frequency in step with its copies is given, nor the root mean square of all."]}, "run_times": {"this_calculation": ["Our DFT code, revPBE DFPT Γ-point phonons with their ground state (2 atoms, 256 k-points): 3 s on 4 vCPUs (Intel Xeon)."]}}